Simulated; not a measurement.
{"subject": "A step of wet etching: the Sc–O bond of ScCl₂(H₂O)–OSc(OH)₂(H₂O), attacked in water by water, with 3 further water molecules", "context": "The cluster is a free molecule that stands for one site of Sc₂O₃, with no lattice to hold it. A metal starts with at most four neighbours here, fewer than it has in many solids, and so may react far more easily than its film. Its levels include its uptake of water, which is taken to be fast, so they aren't like for like with a nonmetal's. It can take up only the case's own few waters, which it shares with any second metal, so it may still have too few. The etchant is met in rinses and every aqueous bath. Clusters and etchants are crossed systematically, so this needn't be a workable etch, and one step's rate isn't a film's etch rate.", "cluster_smiles": "[OH][Sc]([OH])(<-[OH2])[O:2][Sc:1](<-[OH2])([Cl])[Cl]", "etchant_smiles": "[OH2:3]", "numbered_atoms": "1 is the centre, 2 leaves it, and 3 or an atom like it attacks. Protons on N, O, S and halogens are free to move, so the names are of the starting forms.", "total_charge": 0, "method": {"search": "A learned potential (OrbMol-v2), with a correction for the solvent that we fitted to DFT, searched at random for the complexes, intermediates and saddles, with protons passing directly or by way of the other molecules. It kept only paths on which the named etchant breaks the named bond, though a water may bind the centre too, and which leave the cluster's other bonds whole. So an attack by another of the molecules, on another bond or on a capping group may be faster. It also left out structures with a further bridge to a metal, which can be much lower. Most of that search ran on a quicker network that we taught to copy the potential, which then refined the lowest. A second search tried more of the waters on each metal, and other ways of sharing them and their protons, at the minima and saddles of the likelier paths, and a third did so again at those that then seemed to decide the barrier. DFT converged those that seemed clearly lower, and ωB97M-V chose among them. B3LYP-D4 binds each of a metal's ligands about 10 kJ/mol more weakly than ωB97M-V. That, and its liking for H₃O⁺, were then allowed for in choosing those forms, the paths and the side wells. All structures are closed shells, so no path by way of radicals, or of the solid's own electrons and holes, was searched.", "structures_and_vibrations": "B3LYP-D4 in PySCF, in a C-PCM continuum of water with SMD's radii (but at least 2 Å for metals), then converged the lowest candidates, followed each saddle downhill to both its ends by relaxations in short steps, and gave the vibrations, by differences of its forces. Its basis is def2-SVP on H to F, and def2-TZVP on heavier atoms without the main groups' f functions, with diffuse functions on N, chalcogens and halogens. Every structure, vibration and energy here is from DFT or beyond. ", "energies": "Final energies are single points by PySCF, in the def2-TZVPD basis with density fitting, in SMD's continuum of water at 25 °C, with SMD18's radii for Br and I and at least 2 Å for each metal. Elements past Kr have def2's scalar-relativistic core potentials, and there is no other relativity, no spin–orbit coupling and no counterpoise correction. The second continuum is C-PCM, with 1.2 times the van der Waals radii (1.32 Å for H, and at least 2.4 Å for metals) and no surface tensions. The values in a vacuum are on the same structures. There most ions with two or more negative charges don't bind their last electrons, which only the basis holds in. CCSD(T) is a composite estimate of its basis limit in a vacuum, with ωB97M-V's solvation energy added: Hartree–Fock in quadruple zeta, MP2's correlation extrapolated from triple and quadruple zeta (both by PySCF), and Psi4's DLPNO-CCSD(T) less its local MP2 in triple zeta, with its normal cut-offs, but for a tight one on pairs and looser ones on triples. The bases are jun-cc-pV(n+d)Z for H, B to F and Al to Cl, cc-pwCVnZ for the d block, and aug-cc-pwCVnZ less its highest diffuse shell for the heavier p block, with core potentials from Cu on. The d block's outer cores and the heavier p block's d shells are correlated, and other cores are frozen. On 14 small reactions of ours, the local approximation was 0.014 eV (0.6% of their mean size) from canonical CCSD(T) on average, and at most 0.04 eV (3%), and bound every complex a little too weakly.", "charges_and_bond_orders": "Charges, Wiberg's bond orders (both in intrinsic atomic orbitals) and frontier levels are ωB97M-V's in SMD. Atoms are numbered by their lines in that point's own structure, and angles are in degrees.", "free_energies": "A free energy adds to each method's energy the zero-point and thermal terms of a rigid rotor and harmonic oscillator, with Grimme's free-rotor entropy for soft modes, at 1 mol/L. Each state is the lowest arrangement that was found for it, with no symmetry number or entropy of conformers, so values are for one bond. Changes of conformer and of hydrogen bonds, the moves of protons away from an intermediate's centre or within the reactants' and products' complexes, and a metal's uptake of water are all taken to be fast.", "barriers_and_rates": "The barrier is the largest rise in free energy along the path, from the separate reactants, their complex, or any intermediate that is reached before that rise's top. B3LYP-D4, with estimated thermal terms, judges which minima off the path are so reached. But where such a minimum seemed deep enough to raise the barrier, and its way in lay within about 30 kJ/mol of that top, ωB97M-V at 25 °C settles it for all methods. Every method's barrier is along the path that is lowest by ωB97M-V, which needn't be its own lowest. Rates are Eyring's, with no tunnelling or recrossing. The continuum is that of pure water at 25 °C at every temperature, which is a rough stand-in for a hot or concentrated bath, and its own entropy is counted in the energy. Bringing molecules together costs a gas's entropy here, so a barrier from the separate reactants probably grows too fast with temperature, by roughly 15 kJ/mol in 100 K, and these rates give no reliable activation energy."}, "known_errors": "These calculations missed their check against measurements, in every method. On 31 measured rates of molecules in water, ωB97M-V's barriers are 13 kJ/mol (17%) off on average, which is over a hundredfold in rate. It orders 49 of 53 clearly different pairs of molecules' rates rightly, but its differences are about as far off as the measured ones are large. Against 19 etch rates of Si, Ge and their compounds, each taken as one site's barrier, it's 27 kJ/mol (30%) off, and orders only 16 of 21 clear pairs rightly, so it doesn't predict selectivities. Its 22 activation energies are 30 kJ/mol (51%) too low on average. No molecule tested an oxidation, fluoride's attack on Si, or any bond of Si or Ge but Si–O, and nothing tested HfO₂, ZrO₂, a low-k film or any III–V compound but AlN. For metals, ωB97M-V's barriers are 15 kJ/mol (29%) too low on average for eight exchanges on dissolved Al and Ga. Against nine etch rates of metals' oxides they are 44 (54%) too low, and order only 8 of 14 clear pairs rightly. In our own tests, three new searches in place of the one, with an earlier and less thorough way of following them up, moved 102 barriers by 4 kJ/mol (6%) on average, 13 of them by over 10, and by at most 26. Converging and vibrating the structures again in a triple-zeta basis on every atom moved 21 smaller cases' barriers by 1.2 kJ/mol (1.4%) on average, and by at most 4. The forces leave out the grid's response. Adding it, on a finer grid, moved 34 structures' free energies by 0.3 kJ/mol on average (0.4% of a typical barrier), and by at most 3.", "separate_reactants": {"about": "The zero of every level is the cluster alone at 1 mol/L, and the etchant together with its waters at 13.8 mol/L, which is pure water's 55.3 shared among such clusters, each in the continuum. The cluster's form has OH(Sc) and OH(Sc)(Sc) in place of the named form's O(Sc)(Sc) and OH₂(Sc), since none was found that is clearly lower by ωB97M-V. Its metal has taken up no more water there, so the other levels include any that it then binds.", "cluster": {"centre": "Sc6", "centre's_charge": 1.25, "centre's_neighbours": [{"atoms": "Sc6–O5", "group": "OH(Sc), which leaves", "length_ang": 2.02, "bond_order": 0.55, "charge": -0.83, "hydrogen_bonds_accepted": 0}, {"atoms": "Sc6–O7", "group": "OH", "length_ang": 1.941, "bond_order": 0.75, "charge": -0.84, "hydrogen_bonds_accepted": 1, "angle_from_the_leaving_atom": 102}, {"atoms": "Sc6–Cl8", "group": "Cl", "length_ang": 2.382, "bond_order": 0.82, "charge": -0.51, "hydrogen_bonds_accepted": 0, "angle_from_the_leaving_atom": 112}, {"atoms": "Sc6–Cl9", "group": "Cl", "length_ang": 2.386, "bond_order": 0.81, "charge": -0.51, "hydrogen_bonds_accepted": 0, "angle_from_the_leaving_atom": 110}], "highest_filled_eV": -10.514, "lowest_empty_eV": 0.409}, "etchant_with_its_waters": {"molecules": "4 H₂O", "highest_filled_eV": -11.552}}, "mechanism": "hydrolysis, in which the metal's uptake of water isn't counted as a step of its own", "lowest_path_found": [{"point": "the reactants' complex", "molecules": "Sc₂H₁₄O₉Cl₂", "free_energy_at_25_C_kJ_per_mol": {"ωB97M-V": -115.1, "PBE0-D3(BJ)": -85.7, "r²SCAN-D4": -103.9, "LC-ωPBE-D3(BJ)": -103.4, "ωB97M-V in C-PCM": -154.0}, "energy_without_thermal_terms_by_ωB97M-V_kJ_per_mol": -168.9, "centre": "Sc6", "centre's_charge": 1.15, "centre's_neighbours": [{"atoms": "Sc6–O5", "group": "OH(Sc), which leaves", "length_ang": 2.093, "bond_order": 0.46, "charge": -0.82, "hydrogen_bonds_accepted": 0}, {"atoms": "Sc6–O7", "group": "OH₂", "length_ang": 2.198, "bond_order": 0.32, "charge": -0.74, "hydrogen_bonds_accepted": 0, "angle_from_the_leaving_atom": 83}, {"atoms": "Sc6–Cl8", "group": "Cl", "length_ang": 2.483, "bond_order": 0.68, "charge": -0.58, "hydrogen_bonds_accepted": 0, "angle_from_the_leaving_atom": 92}, {"atoms": "Sc6–Cl9", "group": "Cl", "length_ang": 2.507, "bond_order": 0.65, "charge": -0.6, "hydrogen_bonds_accepted": 0, "angle_from_the_leaving_atom": 169}, {"atoms": "Sc6–O10", "group": "OH", "length_ang": 2.004, "bond_order": 0.65, "charge": -0.86, "hydrogen_bonds_accepted": 1, "angle_from_the_leaving_atom": 91}, {"atoms": "Sc6–O13", "group": "OH₂", "length_ang": 2.293, "bond_order": 0.27, "charge": -0.71, "hydrogen_bonds_accepted": 0, "angle_from_the_leaving_atom": 87}], "imaginary_modes_counted_as_real_per_cm": ["51i"]}, {"point": "saddle 1", "what": "Between the two ends of its descents, Sc6–O5 breaks.", "unstable_mode_per_cm": "77i", "that_mode_mostly_changes": ["O5–Sc6"], "free_energy_at_25_C_kJ_per_mol": {"ωB97M-V": -54.7, "PBE0-D3(BJ)": -35.8, "r²SCAN-D4": -54.6, "LC-ωPBE-D3(BJ)": -46.8, "ωB97M-V in C-PCM": -89.1}, "energy_without_thermal_terms_by_ωB97M-V_kJ_per_mol": -115.3, "centre": "Sc6", "centre's_charge": 1.19, "centre's_neighbours": [{"atoms": "Sc6–O5", "group": "OH(Sc), which leaves", "length_ang": 3.125, "bond_order": 0.06, "charge": -0.84, "hydrogen_bonds_accepted": 1}, {"atoms": "Sc6–O7", "group": "OH₂", "length_ang": 2.211, "bond_order": 0.31, "charge": -0.76, "hydrogen_bonds_accepted": 0, "angle_from_the_leaving_atom": 53}, {"atoms": "Sc6–Cl8", "group": "Cl", "length_ang": 2.519, "bond_order": 0.61, "charge": -0.61, "hydrogen_bonds_accepted": 0, "angle_from_the_leaving_atom": 78}, {"atoms": "Sc6–Cl9", "group": "Cl", "length_ang": 2.418, "bond_order": 0.79, "charge": -0.53, "hydrogen_bonds_accepted": 0, "angle_from_the_leaving_atom": 166}, {"atoms": "Sc6–O10", "group": "OH", "length_ang": 2.028, "bond_order": 0.58, "charge": -0.88, "hydrogen_bonds_accepted": 1, "angle_from_the_leaving_atom": 84}, {"atoms": "Sc6–O13", "group": "OH", "length_ang": 2.005, "bond_order": 0.63, "charge": -0.87, "hydrogen_bonds_accepted": 1, "angle_from_the_leaving_atom": 84}], "other_imaginary_modes_counted_as_real_per_cm": ["44i"]}, {"point": "the products' complex", "molecules": "ScH₇O₄Cl₂ + ScH₇O₅", "free_energy_at_25_C_kJ_per_mol": {"ωB97M-V": -73.9, "PBE0-D3(BJ)": -56.4, "r²SCAN-D4": -71.1, "LC-ωPBE-D3(BJ)": -67.1, "ωB97M-V in C-PCM": -112.5}, "energy_without_thermal_terms_by_ωB97M-V_kJ_per_mol": -127.5, "centre": "Sc6", "centre's_charge": 1.16, "centre's_neighbours": [{"atoms": "Sc6–O5", "group": "OH(Sc), which leaves", "length_ang": 4.172, "bond_order": 0, "charge": -0.88, "hydrogen_bonds_accepted": 1}, {"atoms": "Sc6–O7", "group": "OH₂", "length_ang": 2.171, "bond_order": 0.36, "charge": -0.74, "hydrogen_bonds_accepted": 0}, {"atoms": "Sc6–Cl8", "group": "Cl", "length_ang": 2.471, "bond_order": 0.7, "charge": -0.57, "hydrogen_bonds_accepted": 0}, {"atoms": "Sc6–Cl9", "group": "Cl", "length_ang": 2.485, "bond_order": 0.67, "charge": -0.59, "hydrogen_bonds_accepted": 0}, {"atoms": "Sc6–O10", "group": "OH", "length_ang": 1.989, "bond_order": 0.68, "charge": -0.84, "hydrogen_bonds_accepted": 1}, {"atoms": "Sc6–O11", "group": "OH₂", "length_ang": 2.283, "bond_order": 0.27, "charge": -0.71, "hydrogen_bonds_accepted": 0}, {"atoms": "Sc6–O13", "group": "OH₂", "length_ang": 2.165, "bond_order": 0.36, "charge": -0.73, "hydrogen_bonds_accepted": 0}]}], "barrier": {"at_25_C_kJ_per_mol": {"ωB97M-V": 60.4, "PBE0-D3(BJ)": 49.9, "r²SCAN-D4": 49.3, "LC-ωPBE-D3(BJ)": 56.6, "ωB97M-V in C-PCM": 64.9}, "range_over_the_methods_kJ_per_mol": 15.6, "that_range_as_percent_of_ωB97M-V's_barrier": 26, "by_ωB97M-V_it_runs": "from the reactants' complex to saddle 1", "its_parts_by_ωB97M-V_kJ_per_mol": {"energy_in_a_vacuum": 95.1, "the_continuum": -41.4, "zero_point_energy": 1.0, "thermal_enthalpy": -5.3, "minus_T_times_entropy": 11.0}, "the_same_rise_by_the_structures'_B3LYP-D4_kJ_per_mol": 52.7}, "rates": [{"celsius": 25, "barrier_by_ωB97M-V_kJ_per_mol": 60.4, "log10_of_the_rate_per_second_in_pure_water": {"ωB97M-V": 2.2, "PBE0-D3(BJ)": 4.1, "r²SCAN-D4": 4.2, "LC-ωPBE-D3(BJ)": 2.9, "ωB97M-V in C-PCM": 1.4}}, {"celsius": 80, "barrier_by_ωB97M-V_kJ_per_mol": 62.3, "log10_of_the_rate_per_second_in_pure_water": {"ωB97M-V": 3.7, "PBE0-D3(BJ)": 5.2, "r²SCAN-D4": 5.3, "LC-ωPBE-D3(BJ)": 4.2, "ωB97M-V in C-PCM": 3.0}}, {"celsius": 160, "barrier_by_ωB97M-V_kJ_per_mol": 65.3, "log10_of_the_rate_per_second_in_pure_water": {"ωB97M-V": 5.1, "PBE0-D3(BJ)": 6.4, "r²SCAN-D4": 6.4, "LC-ωPBE-D3(BJ)": 5.5, "ωB97M-V in C-PCM": 4.5}}], "net_reaction": {"about": "That bond's reaction with the neutral reagent, between separate molecules in the continuum with no explicit water, each at 1 mol/L but for water, which is pure. The form of [OH][Sc]([OH])(<-[OH2])[O][Sc](<-[OH2])([Cl])[Cl] that is used has OH(Sc) and OH(Sc)(Sc) in place of the named form's O(Sc)(Sc) and OH₂(Sc), since none was found that is clearly lower by ωB97M-V. Against eight measured equilibria, ωB97M-V's net reactions are 28 kJ/mol (109%) too favourable for the four in which HF replaces a borate's OH, and 6 (47%) off on average for the rest.", "smiles": "O + [OH][Sc]([OH])(<-[OH2])[O][Sc](<-[OH2])([Cl])[Cl] >> [OH][Sc](<-[OH2])([Cl])[Cl] + [OH][Sc]([OH])([OH])<-[OH2]", "free_energy_at_25_C_kJ_per_mol": {"ωB97M-V": 34.6, "PBE0-D3(BJ)": 41.3, "r²SCAN-D4": 37.8, "LC-ωPBE-D3(BJ)": 38.9, "CCSD(T)": 37.1, "ωB97M-V in C-PCM": 33.8}, "energy_without_thermal_terms_by_ωB97M-V_kJ_per_mol": 70.3}, "starts_in_the_search": 12436, "series": ["MCl₂(H₂O)–OM(OH)₂(H₂O), in which what changes is the element M", "ScCl₂(H₂O)–OSc(OH)₂(H₂O) with each etchant"], "structures_ang": {"the separate cluster": ["O -2.314 0.552 -1.562", "Sc -1.443 -0.101 0.030", "O -0.440 1.505 1.011", "O -2.602 -1.043 1.239", "O 0.221 -1.228 -0.477", "Sc 2.144 -0.609 -0.476", "O 2.006 1.182 0.260", "Cl 3.075 -0.591 -2.668", "Cl 3.469 -2.011 0.927", "H -3.258 0.602 -1.764", "H 0.554 1.505 0.791", "H 0.056 -2.152 -0.730", "H -3.563 -1.149 1.247", "H -0.527 1.613 1.972", "H 2.623 1.925 0.199"], "the reactants' complex": ["O -2.042 -2.081 0.935", "Sc 0.119 -1.398 0.595", "O 0.324 -3.068 -0.436", "O 1.972 -0.599 0.532", "O -0.617 -0.094 -0.862", "Sc -0.427 1.975 -1.113", "O 1.710 1.552 -0.821", "Cl -2.716 2.172 -2.056", "Cl 0.281 4.355 -1.456", "O -0.837 2.268 0.827", "O -0.462 0.106 2.141", "O 0.524 -2.563 2.494", "O 0.169 1.531 -3.282", "H -2.731 -1.399 0.886", "H 1.178 -3.448 -0.683", "H -0.635 3.100 1.276", "H 2.750 -1.126 0.301", "H 1.053 -3.372 2.416", "H 2.258 2.264 -0.459", "H 1.901 0.704 -0.273", "H -2.357 -2.811 0.378", "H -1.221 -0.083 2.712", "H -0.643 1.011 1.696", "H -1.198 -0.518 -1.510", "H 0.876 -2.088 3.264", "H -0.331 1.953 -3.999", "H 1.105 1.655 -3.505"], "saddle 1": ["O 1.550 0.071 -0.812", "Sc -0.534 0.631 -1.215", "O -2.211 1.229 -2.020", "O -0.673 1.765 0.617", "O -1.051 -1.050 -0.245", "Sc 0.284 -1.294 2.570", "O 0.423 -2.746 0.908", "Cl -1.980 -2.322 2.976", "Cl 1.357 -2.044 4.603", "O 1.904 -0.509 1.639", "O -0.018 -0.357 -3.155", "O 0.466 2.504 -2.019", "O -0.463 0.544 2.856", "H 2.304 0.575 -1.150", "H -2.441 1.585 -2.887", "H 2.294 0.268 2.067", "H -0.281 2.648 0.684", "H 1.427 2.545 -2.147", "H -0.030 -3.592 1.048", "H -0.177 -2.198 0.280", "H 1.743 -0.154 0.177", "H 0.640 -1.071 -3.147", "H -0.745 -0.668 -3.717", "H -1.963 -1.200 0.042", "H 0.075 2.931 -2.798", "H -0.583 1.309 1.534", "H -1.315 0.600 3.313"], "the products' complex": ["O 1.605 0.389 -1.764", "Sc -0.472 0.951 -2.020", "O -0.151 1.605 -3.847", "O -0.339 2.164 -0.433", "O -1.085 -0.891 -1.491", "Sc 1.192 -0.873 2.004", "O -0.037 -1.941 0.569", "Cl 2.261 0.237 3.936", "Cl 2.310 -3.071 2.321", "O 2.384 -0.091 0.617", "O -0.434 -1.486 3.485", "O -2.653 1.388 -2.350", "O -0.227 0.730 1.687", "H 2.006 -0.259 -2.362", "H -0.769 1.535 -4.588", "H 1.945 0.183 -0.816", "H 0.205 2.962 -0.391", "H -3.273 1.234 -1.620", "H -0.480 -1.521 -0.266", "H 0.256 -2.830 0.320", "H 3.169 0.430 0.838", "H -0.952 -2.277 3.262", "H -0.204 -1.576 4.424", "H -1.977 -1.222 -1.669", "H -2.891 2.253 -2.722", "H -1.132 0.648 2.022", "H -0.259 1.328 0.854"]}, "run_times": ["search by a learned potential (OrbMol-v2) plus a model of solvation (27 atoms): 753 s on 32 vCPUs (AMD EPYC).", "convergence of saddles, with the descents to their ends, by B3LYP-D4 in C-PCM water, in PySCF, 2 runs (27 atoms): 997 to 1,388 s each on 16 vCPUs (AMD EPYC).", "relaxation of the lowest candidates by B3LYP-D4 in C-PCM water, in PySCF, 4 runs (27 atoms): 417 to 702 s each on 16 vCPUs (AMD EPYC).", "search by a learned potential (OrbMol-v2) plus a model of solvation, 7 runs (12 to 27 atoms): 83 to 734 s each on 16 vCPUs (AMD EPYC, Intel Xeon).", "vibrations by B3LYP-D4 in C-PCM water, in PySCF, 3 runs (27 atoms): 832 to 1,517 s each on 32 vCPUs (AMD EPYC, Intel Xeon).", "def2-TZVPD single points in PySCF, in four functionals in SMD water, and in ωB97M-V also in C-PCM and a vacuum, 4 runs (27 atoms): 776 to 897 s each on 8 vCPUs (AMD EPYC).", "relaxation of the lowest candidates by B3LYP-D4 in C-PCM water, in PySCF, 2 runs (15 atoms): 327 to 522 s each on 8 vCPUs (AMD EPYC, Intel Xeon).", "vibrations by B3LYP-D4 in C-PCM water, in PySCF, 2 runs (15 atoms): 356 to 399 s each on 16 vCPUs (Intel Xeon).", "def2-TZVPD single points in PySCF, in four functionals in SMD water, and in ωB97M-V also in C-PCM and a vacuum, 6 runs (3 to 15 atoms): 18 to 626 s each on 4 vCPUs (AMD EPYC, Intel Xeon).", "relaxation of the lowest candidates by B3LYP-D4 in C-PCM water, in PySCF, 4 runs (3 to 12 atoms): 17 to 205 s each on 4 vCPUs (AMD EPYC, Intel Xeon).", "vibrations by B3LYP-D4 in C-PCM water, in PySCF, 4 runs (3 to 12 atoms): 7 to 235 s each on 4 vCPUs (AMD EPYC, Intel Xeon).", "search by a learned potential (OrbMol-v2) plus a model of solvation, 3 runs (3 to 10 atoms): 10 to 258 s each on 4 vCPUs (AMD EPYC)."]}